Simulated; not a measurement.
{"formula": "C12H18N4O2", "space_group": "C2/c", "property": "relaxed structure and formation energy", "method": {"name": "r²SCAN+rVV10", "program": "dft", "known_error": "On molecular and organic crystals with hydrogen in our tests, none with a Hubbard U, it put 14 formation energies 0.1 eV per atom below their measured enthalpies, and made volumes 5% too small, on average. Its competing phases and elements may have used any of our builds. Put on one zero, their energies agreed within 0.13 meV per atom in nine of ten, but about one magnetic run in fifty ended in another state."}, "notes": ["The hull is built from a list of measured and predicted phases of these elements, in the same method. Most of those were relaxed by a learned potential and then loosely by DFT, which in a few left the potential's cell as it was.", "The formation energy leaves out zero-point energy, which matters with so much hydrogen.", "The cohesive energy is relative to free atoms, and not to free molecules.", "An organic compound can lie far above the hull and still keep, since its bonds change only over high barriers.", "The groups are judged by their atoms' distances, and leave out bonds to metals.", "A label such as C1 counts that element's sites, in the structure's order.", "The formation energy is relative to graphite, H₂ molecules, O₂ molecules and N₂ molecules.", "Our list of phases has no other structure of this formula, so none was compared.", "In a crystal of molecules, the gap in r²SCAN+rVV10 was typically 35 to 45% narrower than by G₀W₀ in our tests."], "structure": {"cell": {"a": 15.589, "b": 9.235, "c": 9.148, "beta": 118.66}, "sites": [["C", "8f", 0.005, 0.203, 0.3328], ["C", "8f", 0.0329, 0.2175, 0.9657], ["C", "8f", 0.0587, 0.1594, 0.5937], ["C", "8f", 0.1313, 0.4786, 0.2721], ["C", "8f", 0.1555, 0.3264, 0.2394], ["C", "8f", 0.2232, 0.4331, 0.875], ["H", "8f", 0.0773, 0.2404, 0.9075], ["H", "8f", 0.0881, 0.4738, 0.3376], ["H", "8f", 0.0871, 0.4665, 0.6529], ["H", "8f", 0.1084, 0.1201, 0.7172], ["H", "8f", 0.1716, 0.0488, 0.4561], ["H", "8f", 0.1975, 0.2667, 0.3552], ["H", "8f", 0.1988, 0.3328, 0.175], ["H", "8f", 0.2028, 0.3202, 0.8788], ["H", "8f", 0.2312, 0.0656, 0.1864], ["O", "8f", 0.2231, 0.0162, 0.9586], ["N", "8f", 0.0668, 0.2447, 0.1317], ["N", "8f", 0.0819, 0.1517, 0.4675]], "relaxed_in": "r²SCAN+rVV10", "before_relaxation": {"source": "a measured one from the Crystallography Open Database", "space_group": "C2/c", "cell": {"a": 15.812, "b": 9.596, "c": 9.319, "beta": 119.44}, "sites": [["C", "8f", 0.0046, 0.2047, 0.3313], ["C", "8f", 0.0326, 0.2237, 0.9722], ["C", "8f", 0.0556, 0.1631, 0.5868], ["C", "8f", 0.1314, 0.4773, 0.269], ["C", "8f", 0.1537, 0.329, 0.2453], ["C", "8f", 0.2226, 0.4376, 0.8694], ["H", "8f", 0.0646, 0.2434, 0.9134], ["H", "8f", 0.093, 0.4771, 0.3241], ["H", "8f", 0.093, 0.4793, 0.662], ["H", "8f", 0.0946, 0.1336, 0.695], ["H", "8f", 0.1793, 0.04, 0.463], ["H", "8f", 0.1869, 0.2829, 0.3516], ["H", "8f", 0.197, 0.3292, 0.1993], ["H", "8f", 0.2048, 0.3406, 0.8674], ["H", "8f", 0.2365, 0.0562, 0.1811], ["O", "8f", 0.224, 0.0176, 0.9656], ["N", "8f", 0.0654, 0.2503, 0.1356], ["N", "8f", 0.0792, 0.1517, 0.4648]]}}, "values": {"formation_energy_eV_per_atom": -0.188, "energy_above_hull_meV_per_atom": 173, "cohesive_energy_eV_per_atom": 4.62, "band_gap_eV": 3.73, "gap_is_direct": true, "least_direct_gap_eV": 3.73, "density_g_per_cm3": 1.44, "volume_Å3_per_atom": 8.02, "magnetic_order": "none", "covalent_groups_of_non_metals_per_formula_unit": {"C12H18N4O2": 1}, "dimensions_of_bonding": 0, "is_polar": false, "nearest_neighbours_Å": {"H–O": 0.99, "C–H": 1.08, "C–N": 1.33}, "neighbours": {"C1": "2 N at 1.33 and 1.36 Å and 1 C at 1.45 Å", "C2 and C3": "1 H at 1.08 Å, 1 N at 1.37 Å and 1 C at 1.37 Å (N–C–C 107 to 109°)", "C4": "2 H at 1.10 Å (108° apart) and 2 C at 1.52 Å (C–C–C 112°)", "C5": "2 H at 1.09 Å (108° apart), 1 N at 1.46 Å and 1 C at 1.52 Å (N–C–C 111°)", "C6": "2 H at 1.10 Å (107° apart), 1 O at 1.42 Å and 1 C at 1.52 Å (O–C–C 112°)", "H1, H2, H3, H4, H6, H7, H8 and H9": "1 C at 1.08 to 1.10 Å", "H5": "1 O at 0.99 Å, facing 1 N at 1.73 Å (O–H···N 174°)", "O": "1 H at 0.99 Å and 1 C at 1.42 Å", "N1": "3 C (1 at 1.36, 1 at 1.37 and 1 at 1.46 Å)", "N2": "2 C at 1.33 and 1.37 Å (106° apart)"}, "lowest_mixture_of_other_formulas": [{"formula": "NH3·H2O", "space_group": "Pbca", "share_of_atoms": 0.389, "formation_energy_eV_per_atom": -0.675}, {"formula": "C", "share_of_atoms": 0.319}, {"formula": "NH3", "space_group": "P2_13", "share_of_atoms": 0.222, "formation_energy_eV_per_atom": -0.365, "structure_is_from": "the Materials Project"}, {"formula": "CH4", "space_group": "I-43m", "share_of_atoms": 0.069, "formation_energy_eV_per_atom": -0.258, "structure_is_from": "the Materials Project"}], "energy_above_that_mixture_meV_per_atom": 173}, "measured": ["Measured at 295 K: a = 15.812 Å, b = 9.596 Å, c = 9.319 Å and β = 119.44° (Zhang and Liang, Acta Crystallographica E, 2009; COD 2220675). The relaxed volume is 6.2% smaller. In the measured cell, the relaxed fractional coordinates put every atom but H within 0.09 Å of its measured place, and every H within 0.26 Å. A measured place of H is often rough, above all where it was found with X-rays, which hardly see H and put it too near the atom that it is bonded to."], "notes_on_the_results": {"notes": ["DFT reaches this structure both by itself and after a learned potential has taken the relaxation's first steps. No distortion of lower symmetry was looked for, except any that an order of spins or orbitals brings, so the crystal may be unstable against one.", "Its volume ends 6% smaller than in the measured structure from which it began. The calculation leaves out thermal and zero-point expansion.", "The strongest bonds, judged by their lengths, form separate C₁₂H₁₈O₂N₄ groups, and the shortest contact between those is H–N at 1.73 Å. Between atoms other than H it is O–N at 2.73 Å.", "No moments survive from a start with parallel spins.", "The band gap is direct, at the zone-boundary point k = (1, 0, 0). Here k is in the reciprocal axes of the conventional cell."]}, "run_times": {"relaxation_and_ground_state": ["The learned potential PET-MAD, first guess at the structure, which DFT may not use (72 atoms): 50 s on 4 vCPUs (AMD EPYC).", "r²SCAN+rVV10 single point, 2 runs (72 atoms, spin-polarised): 14 s (24 k-points) and 20 s (16 k-points) on 16 vCPUs.", "r²SCAN+rVV10 relaxation, 4 runs (72 atoms): from 17 s (12 k-points, 11 steps) to 26 s (16 k-points, 13 steps) on 16 vCPUs (AMD EPYC), summing to 79 s.", "r²SCAN+rVV10 single point with band energies, 2 runs (72 atoms, 24 k-points): 9 s (bands at 11 k-points) and 17 s (bands at 51 k-points) on 16 vCPUs.", "Together these used 40 vCPU-minutes."]}}